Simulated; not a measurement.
{"formula": "Pd8CuSb2", "space_group": "Immm", "property": "plasma frequency and Fermi velocity", "method": {"name": "r²SCAN", "program": "The DFT code and BoltzTraP2 26.3.1", "known_error": "In our tests on 28 metals, its plasma frequencies missed the measured ones by 13% in the median and were mostly too high, most of all in the magnets Fe and FeSn, at 1.7 and 2.6 times the measured."}, "notes": ["BoltzTraP2 interpolated the bands from 4246 irreducible k-points. The sums over the Fermi surface are at 300 K, without spin–orbit coupling. The plasma frequency is Drude's, unscreened. All electrons are taken to have one mean free path λ, which isn't calculated. Correlations that make electrons heavier are left out."], "values": {"plasma_frequency_eV": 4.51, "rms_fermi_velocity_1e5_m_per_s": 6.37, "resistivity_times_mean_free_path_1e-16_ohm_m2": 16.0, "lowest_plasma_frequency_eV": 4.05, "highest_plasma_frequency_eV": 4.87, "resistivity_times_mean_free_path_along_best_axis_1e-16_ohm_m2": 13.6, "resistivity_times_mean_free_path_along_worst_axis_1e-16_ohm_m2": 19.5}, "structure": {"cell": {"a": 4.168, "b": 7.331, "c": 11.591}, "sites": [["Pd", "4g", 0, 0.2981, 0], ["Pd", "4i", 0, 0, 0.141], ["Pd", "8l", 0, 0.2303, 0.3431], ["Cu", "2b", 0, 0.5, 0.5], ["Sb", "4j", 0.5, 0, 0.3103]], "relaxed_in": "r²SCAN", "starting_structure": "a calculated one from the Alexandria database"}, "ground_state": {"method": "r²SCAN", "program": "dft", "energy_above_hull_meV_per_atom": 15, "magnetic_order": "none"}, "notes_on_the_results": {"notes": ["The plasma frequency is 4.87 eV along b, 4.56 along a and 4.05 along c, with a root mean square of 4.51. On their own k-mesh, these sums have 0.31 states per eV and atom at the Fermi level.", "The resistivity times λ is 13.6 × 10⁻¹⁶ Ω m² along b, 15.9 along a and 19.5 along c, with a harmonic mean of 16.0."]}, "run_times": {"this_property": ["r²SCAN single point with band energies, 14 runs (11 atoms, 288 k-points): from 11 s (bands at 78 k-points) to 52 s (bands at 849 k-points) on 16 vCPUs (AMD EPYC), summing to 7.9 min.", "BoltzTraP2, band interpolation and Boltzmann transport, 4 runs (11 atoms, 5 bands): from 7 s (78 irreducible k-points) to 16 s (1,513 irreducible k-points) on 4 vCPUs (AMD EPYC), summing to 40 s.", "BoltzTraP2, band interpolation and Boltzmann transport (11 atoms, 5 bands, 4,246 irreducible k-points): 97 s on 32 vCPUs (AMD EPYC).", "Together these used 3.0 vCPU-hours."]}}